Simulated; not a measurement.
{"formula": "Ba3B6O11F2", "space_group": "P2_1", "property": "second-order optical susceptibility", "method": {"name": "r²SCAN perturbation theory to third order, for the electrons at low frequency with the ions held", "program": "The DFT code, with our own scripts for the figures over directions", "known_error": "In our tests on 17 crystals with gaps over 1.5 eV in r²SCAN, a main entry was typically 15% from the one measured with infrared light and at worst 3 times it, in NaNO₂, and small entries were far rougher."}, "notes": ["The response has local fields but no excitons, and keeps r²SCAN's own gap, which is about 5.9 eV on its k-mesh, though a mesh can miss the band edges.", "d is half of χ⁽²⁾, in Voigt's notation with x along a, y along b and z normal to both. Symmetry, and Kleinman's at low frequency, gives the entries that aren't listed, and all change sign in the inverted crystal.", "A powder's d is Kurtz and Perry's root mean square over orientations, which ignores phase matching. The largest d is a size, without its sign.", "Miller's ratio is the powder's d over the cube of the mean linear susceptibility.", "The remaining notes are on the crystal's structure and ground state.", "The gap in r²SCAN is typically 20 to 30% too narrow, by our tests."], "structure": {"cell": {"a": 6.571, "b": 8.521, "c": 9.696, "beta": 101.27}, "sites": [["Ba", "2a", 0.0054, 0, 0.2398], ["Ba", "2a", 0.4363, 0.1537, 0.9649], ["Ba", "2a", 0.4383, 0.6465, 0.4578], ["B", "2a", 0.0052, 0.3202, 0.4524], ["B", "2a", 0.0791, 0.6274, 0.1358], ["B", "2a", 0.0821, 0.8528, 0.9338], ["B", "2a", 0.0916, 0.0959, 0.6349], ["B", "2a", 0.289, 0.3818, 0.2026], ["B", "2a", 0.3091, 0.8596, 0.7335], ["O", "2a", 0.0067, 0.6761, 0.2648], ["O", "2a", 0.0538, 0.4765, 0.4483], ["O", "2a", 0.0578, 0.022, 0.9584], ["O", "2a", 0.1164, 0.2917, 0.1582], ["O", "2a", 0.1214, 0.773, 0.0692], ["O", "2a", 0.1415, 0.2207, 0.535], ["O", "2a", 0.1765, 0.7612, 0.6237], ["O", "2a", 0.2618, 0.8214, 0.8687], ["O", "2a", 0.2841, 0.5414, 0.1864], ["O", "2a", 0.2876, 0.0241, 0.6958], ["O", "2a", 0.4704, 0.307, 0.2637], ["F", "2a", 0.3583, 0.4359, 0.8874], ["F", "2a", 0.3675, 0.933, 0.3863]], "relaxed_in": "r²SCAN", "starting_structure": "a measured one from the Crystallography Open Database"}, "values": {"powder_d_pm_per_V": 0.92, "largest_d_with_pump_and_harmonic_polarised_alike_pm_per_V": 1.36, "light_polarised_for_that_d": "at θ = 59° from z and φ = 36° from x", "d_pm_per_V": {"d22": 1.25, "d16": -0.89, "d14": -0.62, "d23": -0.51}, "refractive_indices_for_light_polarised": {"at θ = 36° from z and φ = 180° from x": 1.627, "at θ = 54° from z and φ = 0° from x": 1.675, "along b": 1.675}, "miller_ratio_pm_per_V": 0.17}, "ground_state": {"method": "r²SCAN", "program": "dft", "energy_above_hull_meV_per_atom": 0, "magnetic_order": "none"}, "run_times": {"this_property": ["r²SCAN DFPT Raman tensors and χ⁽²⁾ with their ground state (44 atoms, 12 k-points, 3×3×3 k-mesh for the density and further k-points of its own for the field's response): 3.4 min on 16 vCPUs (Intel Xeon)."]}}